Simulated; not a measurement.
{"formula": "Ca8Ga2Si", "space_group": "C2/m", "property": "Bader charges", "method": {"name": "r²SCAN, with Bader's analysis of the density", "program": "our DFT code", "known_error": "In our tests on over 100 crystals, our DFT code's and VASP's mean charges of an element differed by 0.01 e in the median, and by about 0.3 e at most, in perchlorates, where our DFT code's match a calculation with all the electrons."}, "notes": ["Sites are numbered by element in the order of the structure's list, and are given only where an element's atoms differ by 0.05 e or more.", "A Bader charge is not an oxidation state: in a salt it's usually smaller, and in an alloy it also counts how the atoms share the space.", "Our own script averages the atoms' charges, and gives any maximum of the density on a bond between two like atoms of a non-metal or metalloid to those atoms.", "Electrons between the atoms, as in an electride, count as an atom's unless the density has a maximum there."], "caution": "The crystal's structure or ground state is in some doubt; see the notes after the results.", "structure": {"cell": {"a": 18.584, "b": 5.221, "c": 7.268, "beta": 109.15}, "sites": [["Ca", "4i", 0.0951, 0, 0.4373], ["Ca", "4i", 0.1645, 0, 0.9594], ["Ca", "4i", 0.2919, 0, 0.6886], ["Ca", "4i", 0.4714, 0, 0.2066], ["Ga", "4i", 0.3201, 0, 0.3002], ["Si", "2a", 0, 0, 0]], "relaxed_in": "r²SCAN", "starting_structure": "a calculated one from the Alexandria database"}, "values": {"mean_charges_e": {"Ca": 1.16, "Ga": -3.1, "Si": -3.07}, "charges_of_unlike_sites_e": {"Ca1": 1.05, "Ca2": 1.23, "Ca3": 1.15, "Ca4": 1.21}, "mean_basin_volumes_Å3": {"Ca": 19.1, "Ga": 60.2, "Si": 60.0}}, "ground_state": {"method": "r²SCAN", "program": "our DFT code", "energy_above_hull_meV_per_atom": 40, "magnetic_order": "ferromagnetic"}, "notes_on_the_results": {"notes": ["The remaining notes are on the crystal's structure and ground state.", "DFT often gives a metal weak moments that the real one lacks, so this one's may not be real."]}, "run_times": {"this_property": ["Our DFT code, r²SCAN single point with Bader charges, 2 runs (11 atoms, 315 k-points, spin-polarised): 64 s to 2.2 min each on 16 vCPUs (AMD EPYC)."]}}